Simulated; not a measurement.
{"formula": "Rb2MnF6", "space_group": "P6_3mc", "property": "magnetic ordering temperature, exchange couplings and magnons", "method": {"name": "r²SCAN+U (U = 1.7 eV on Mn) fit to collinear orders' energies, with a classical Monte Carlo", "program": "The DFT code and UppASD 6.0.2", "known_error": "On oxides and fluorides with a U it was mostly too low, and came within a quarter of the measured ordering temperature for 7 of 9 in our first test but only 1 of 11 in a second, where it gave 0.1 to 2 times the measured one, and it was far too high for a ferromagnetic iodide."}, "notes": ["These values belong to the calculated collinear order, which may well not be the real one, and another order would have others.", "The couplings are from the energies of collinear orders, with the relaxed crystal held. 10 runs were made, in cells of up to 36 atoms. The k-meshes have 16 to 48 points.", "The model leaves out anisotropy, which can hold a collinear order against a small gain.", "The Curie–Weiss temperature is much rougher than an ordering temperature, and can have the wrong sign where couplings compete.", "A coupling's neighbours are the number of such pairs that an atom of its first site has, on average.", "With the same couplings, quantum spins S would have mean-field and Curie–Weiss temperatures (S + 1)/S times as large as these classical ones.", "With a U the couplings and magnons may still be too strong. Classical spins order too low, which can hide that in the temperature.", "The remaining notes are on the crystal's structure and ground state.", "In our tests on five chlorides and bromides, the gap in r²SCAN with a U was up to 1.5 eV too narrow. We have tested no fluoride, whose gap may be several eV too narrow.", "r²SCAN+U can choose the wrong magnetic order, or give one to a crystal that really has none."], "caution": "Some of these results are doubtful; see the notes after them.", "values": {"curie_temperature_K": null, "mean_field_temperature_K": null, "curie_weiss_temperature_K": -0.072, "model_keeps_the_order": false, "magnon_bandwidth_meV": null, "mean_spins_with_what_they_induce_μB": {"Mn": 3.0}, "chief_couplings": [{"pair": "Mn–Mn", "distance_Å": 5.89, "neighbours": 6, "J_meV": 0.03}, {"pair": "Mn–Mn", "distance_Å": 5.91, "neighbours": 6, "J_meV": -0.04}, {"pair": "Mn–Mn", "distance_Å": 8.34, "neighbours": 6, "J_meV": 0.0}]}, "structure": {"cell": {"a": 5.91, "c": 9.6}, "sites": [["Rb", "2a", 0, 0, 0], ["Rb", "2b", "1/3", "2/3", 0.2257], ["Mn", "2b", "1/3", "2/3", 0.8437], ["F", "6c", 0.1857, 0.8143, 0.7387], ["F", "6c", 0.477, 0.523, 0.9543]], "relaxed_in": "r²SCAN+U (U = 1.7 eV on Mn)", "starting_structure": "a measured one from the Crystallography Open Database"}, "ground_state": {"method": "r²SCAN+U", "program": "dft", "energy_above_hull_meV_per_atom": 0, "magnetic_order": "ferromagnetic", "kind_of_order_is_decided_in_this_method": false}, "notes_on_the_results": {"notes": ["They are fitted to E = −Σ J e·e over pairs of unit vectors, so a positive J favours parallel spins. There are 3 couplings, out to 8.3 Å, which take in those of longer bonds. The fit misses the energies by 0.00 meV per spin, where those energies span 0.28 meV per spin. One of the orders lies 0.08 meV per spin below the calculated order.", "All of one atom's couplings add up to: Mn −0.02 meV.", "Cooled in UppASD, the model ends in another collinear order, 0.08 meV per spin below this order. In that state the Mn–Mn pairs at 5.89 Å that are parallel in this order have a mean cosine of +0.33, and the Mn–Mn pairs at 5.91 Å that are parallel in this order have a mean cosine of −0.33.", "In a classical Monte Carlo (UppASD) the cooled state orders at 0.18 K, against 0.53 K in mean field. Since that state isn't the collinear order that was calculated, neither of its temperatures is given as a value.", "The remaining notes are on the crystal's structure and ground state.", "The magnetic order is undecided, since the lowest states are too close to rank with confidence."]}, "run_times": {"this_property": ["r²SCAN+U single point, 6 runs (spin-polarised): from 17 s (18 atoms, 48 k-points) to 35 s (36 atoms, 16 k-points) on 4 vCPUs (AMD EPYC), summing to 2.7 min.", "r²SCAN+U single point, 4 runs (36 atoms, spin-polarised): from 9 s (32 k-points) to 26 s (16 k-points) on 16 vCPUs (AMD EPYC), summing to 66 s.", "UppASD, classical Heisenberg Monte Carlo temperature scan with the model's ground state (2 spins and 18 couplings per cell, supercells of some thousands of spins): 18 s on 16 vCPUs (AMD EPYC).", "Together these used 33 vCPU-minutes."]}}